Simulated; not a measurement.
{"formula": "Ag6ZnAl5", "space_group": "C2/m", "property": "relaxed structure and formation energy", "method": {"name": "r²SCAN", "program": "dft", "known_error": "On alloys and other crystals with few anions or none in our tests, it missed measured formation enthalpies by 0.05 eV per atom and volumes by 1.5% on average. Its competing phases and elements may have used any of our builds. Put on one zero, their energies agreed within 0.13 meV per atom in nine of ten, but about one magnetic run in fifty ended in another state."}, "notes": ["A learned potential took the relaxation's first steps, and DFT finished it. No distortion of lower symmetry was looked for, except any that an order of spins or orbitals brings, so the crystal may be unstable against one.", "The hull is built from a list of measured and predicted phases of these elements, in the same method. Most of those were relaxed by a learned potential and then loosely by DFT, which in a few left the potential's cell as it was.", "In our tests the cohesive energies of 22 transition metals missed by 0.4 eV per atom on average, and a compound carries its elements' errors in proportion.", "The states at the Fermi level are averaged over about 0.1 eV.", "A label such as Ag1 counts that element's sites, in the structure's order.", "The formation energy is relative to fcc Ag, hcp Zn and fcc Al.", "Our list of phases has no other structure of this formula, so none was compared."], "values": {"formation_energy_eV_per_atom": -0.011, "energy_above_hull_meV_per_atom": 34, "cohesive_energy_eV_per_atom": 3.07, "band_gap_eV": 0.0, "states_at_fermi_level_per_eV_per_atom": 0.32, "unenhanced_sommerfeld_coefficient_mJ_per_K2_per_mol_of_atoms": 0.76, "density_g_per_cm3": 7.21, "volume_Å3_per_atom": 16.28, "magnetic_order": "none", "dimensions_of_bonding": 3, "is_polar": false, "nearest_neighbours_Å": {"Ag–Al": 2.78, "Ag–Zn": 2.79}, "neighbours": {"Ag1": "5 Al (2 at 2.78, 2 at 2.79 and 1 at 2.80 Å), 1 Zn at 2.82 Å and 6 Ag (2 at 2.87, 2 at 2.91 and 2 at 2.92 Å) [cuboctahedron]", "Ag2": "5 Al (3 at 2.78, 1 at 2.80 and 1 at 2.82 Å), 1 Zn at 2.79 Å and 6 Ag at 2.87 to 2.92 Å [cuboctahedron]", "Zn": "6 Ag (4 at 2.79 and 2 at 2.82 Å) and 6 Al (2 at 2.87 and 4 at 2.91 Å) [cuboctahedron]", "Al1": "6 Ag (4 at 2.78 and 2 at 2.80 Å) and 6 Al (2 at 2.89 and 4 at 2.92 Å) [cuboctahedron]", "Al2": "6 Ag (2 at 2.78, 2 at 2.79 and 2 at 2.80 Å), 1 Zn at 2.87 Å and 5 Al (1 at 2.90, 2 at 2.91 and 2 at 2.92 Å) [cuboctahedron]", "Al3": "6 Ag (4 at 2.78 and 2 at 2.82 Å), 4 Al (1 at 2.86, 1 at 2.89 and 2 at 2.91 Å) and 2 Zn at 2.91 Å [cuboctahedron]"}, "lowest_mixture_of_other_formulas": [{"formula": "AgAl", "space_group": "Pmmn", "share_of_atoms": 0.792, "formation_energy_eV_per_atom": -0.043, "structure_is_from": "Alexandria"}, {"formula": "AgZn2", "space_group": "Fd-3m", "share_of_atoms": 0.125, "formation_energy_eV_per_atom": -0.048, "structure_is_by_analogy": true}, {"formula": "Ag3Al", "space_group": "R3", "share_of_atoms": 0.083, "formation_energy_eV_per_atom": -0.064, "structure_is_from": "the Materials Project"}], "energy_above_that_mixture_meV_per_atom": 34}, "structure": {"cell": {"a": 9.101, "b": 8.631, "c": 5.068, "beta": 101.13}, "sites": [["Ag", "4i", 0.2507, 0, 0.7479], ["Ag", "8j", 0.2488, 0.3329, 0.7504], ["Zn", "2a", 0, 0, 0], ["Al", "2d", 0, 0.5, 0.5], ["Al", "4g", 0, 0.332, 0], ["Al", "4h", 0, 0.1655, 0.5]], "relaxed_in": "r²SCAN", "before_relaxation": {"source": "a calculated one from the Alexandria database", "space_group": "C2/m", "cell": {"a": 9.111, "b": 9.077, "c": 4.966, "beta": 99.94}, "sites": [["Ag", "4i", 0.2518, 0, 0.7486], ["Ag", "8j", 0.248, 0.3325, 0.7498], ["Zn", "2a", 0, 0, 0], ["Al", "2d", 0, 0.5, 0.5], ["Al", "4g", 0, 0.3314, 0], ["Al", "4h", 0, 0.1629, 0.5]]}}, "notes_on_the_results": {"notes": ["No lower state came from starting with parallel spins."]}, "run_times": {"relaxation_and_ground_state": ["The learned potential PET-MAD, first guess at the structure, which DFT may not use (12 atoms): 12 s on 4 vCPUs (Intel Xeon).", "r²SCAN single point, 2 runs (12 atoms): 16 s (196 k-points, light settings) and 25 s (48 k-points, spin-polarised) on 4 vCPUs (Intel Xeon).", "r²SCAN single point, 3 runs (12 atoms): from 7 s to 12 s (both of those: 196 k-points, spin-polarised, light settings) on 16 vCPUs, summing to 30 s.", "r²SCAN relaxation, 2 runs (12 atoms): 8 s (196 k-points, 5 steps) and 16 s (480 k-points, 6 steps) on 16 vCPUs.", "r²SCAN single point with band energies (12 atoms, 256 k-points, bands at 320 k-points): 23 s on 16 vCPUs (Intel Xeon).", "Together these used 24 vCPU-minutes."]}}